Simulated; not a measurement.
{"series": "the vacancy at site 95 in a stack of SiO₂ on Si(001) (model 3), and in stacks of the same bonding, by the channel's share of Ge", "what_changes": "the channel's share of Ge", "about": "These values are gathered from the members' own records, and the series may have further members that aren't given here. A pair of members is compared in the methods that have both. The methods disagree on it if two put it in opposite orders, each by more than any stated margin, and it's otherwise too close to tell if one is within that margin. Signs are counted likewise. A percentage is null where the mean size is within the margin. Agreement between methods doesn't show that they're right.", "quantities": [{"quantity": "the level +2/+1, in eV over the valence edge that each member names", "methods_and_checks": [{"for": ["0%: a vacancy of Si, 2.1 Å into the Si from interface 1, Si(001) under SiO₂ (at Si95, which was bonded to four Si), from the valence edge of Si"], "about": "Plane-wave PAW DFT, with waves that fade out about a cutoff of 510 eV and end at 561, the one k-point (¼, ¼, ¼) and 0.01 eV of Gaussian smearing. The meta-GGA r²SCAN and the screened hybrid HSE06 each relaxed all the atoms, at a fixed lattice. Each cell is a periodic stack of 200 to 350 atoms or so, and a charge's images are corrected for in a model of layered dielectrics. Each charge has the lowest form that a search found near that site with the charge kept at the defect. Where a level lies outside the stack's gap, one of its charges is only metastable, and may lie several eV over a form that gives its carrier to the bands. A layer's band edges are calculated apart, in the same functional on a k-mesh, and lined up by the potential at its inner atoms. They are the bulk material's, and lack a thin layer's confinement, though a monolayer's are those of the lone sheet. A crystal's have r²SCAN's shift from spin–orbit coupling, which nothing else has, and a glass's lie in the tails of its bands. Against 10 measured levels of dangling bonds at Si and SiC under SiO₂, HSE06 was 0.58 eV off on average (28% of the gap). That failed our check, as it did no better between like cases than predicting no change. On Si its +1/0 levels were on average 0.31 eV too low (28%), and its 0/−1 levels 0.13 eV too high (12%). On SiC those of a C adatom over a second-layer C, which may not be the measured centre, were 2.01 eV too high (62%). Against 46 measured levels of main-group defects in bulk crystals, placed in the middle of such stacks' channels, HSE06 gave a value for 43, and was 0.13 eV off on average (7% of the gap). That missed our marks, but beat predicting no change between like cases. Against 24 measured levels of transition metals placed likewise, HSE06 was 0.18 eV off on average (13% of the gap). That passed our check. Against 9 measured levels in insulators, which are less surely assigned, HSE06 gave a value for 7, and was 0.54 eV off on average (8% of the insulator's calculated gap), mostly too low. That missed our marks, but beat predicting no change between like cases. Against 36 measured valence offsets at insulators, HSE06 was 0.73 eV off on average (36% of their size), mostly too low. That missed our marks, but beat predicting no change between like cases. HSE06's isotropic hyperfine couplings were a median of 22% from 9 measured ones. That missed our marks, but beat predicting no change between like cases. On SiO₂ on Si(001) (model 3): The disorder of so small a cell leaves a built-in field of about 0.5 V/nm in the film, in HSE06, which shifts its levels with depth."}, {"for": ["25%: a vacancy of Ge, 2.1 Å into the Si₀.₇₅Ge₀.₂₅ from interface 1, strained Si₀.₇₅Ge₀.₂₅(001) under SiO₂ (at Ge95, which was bonded to three Si and one Ge), from the valence edge of Si₀.₇₅Ge₀.₂₅"], "about": "Plane-wave PAW DFT, with waves that fade out about a cutoff of 510 eV and end at 561, the one k-point (¼, ¼, ¼) and 0.01 eV of Gaussian smearing. The meta-GGA r²SCAN and the screened hybrid HSE06 each relaxed all the atoms, at a fixed lattice. Each cell is a periodic stack of 200 to 350 atoms or so, and a charge's images are corrected for in a model of layered dielectrics. Each charge has the lowest form that a search found near that site with the charge kept at the defect. Where a level lies outside the stack's gap, one of its charges is only metastable, and may lie several eV over a form that gives its carrier to the bands. A layer's band edges are calculated apart, in the same functional on a k-mesh, and lined up by the potential at its inner atoms. They are the bulk material's, and lack a thin layer's confinement, though a monolayer's are those of the lone sheet. A crystal's have r²SCAN's shift from spin–orbit coupling, which nothing else has, and a glass's lie in the tails of its bands. Against 10 measured levels of dangling bonds at Si and SiC under SiO₂, HSE06 was 0.58 eV off on average (28% of the gap). That failed our check, as it did no better between like cases than predicting no change. On Si its +1/0 levels were on average 0.31 eV too low (28%), and its 0/−1 levels 0.13 eV too high (12%). On SiC those of a C adatom over a second-layer C, which may not be the measured centre, were 2.01 eV too high (62%). Against 46 measured levels of main-group defects in bulk crystals, placed in the middle of such stacks' channels, HSE06 gave a value for 43, and was 0.13 eV off on average (7% of the gap). That missed our marks, but beat predicting no change between like cases. Against 24 measured levels of transition metals placed likewise, HSE06 was 0.18 eV off on average (13% of the gap). That passed our check. Against 9 measured levels in insulators, which are less surely assigned, HSE06 gave a value for 7, and was 0.54 eV off on average (8% of the insulator's calculated gap), mostly too low. That missed our marks, but beat predicting no change between like cases. Against 36 measured valence offsets at insulators, HSE06 was 0.73 eV off on average (36% of their size), mostly too low. That missed our marks, but beat predicting no change between like cases. HSE06's isotropic hyperfine couplings were a median of 22% from 9 measured ones. That missed our marks, but beat predicting no change between like cases. On SiO₂ on strained Si₀.₇₅Ge₀.₂₅(001): The disorder of so small a cell leaves a built-in field of about 0.5 V/nm in the film, in HSE06, which shifts its levels with depth. The alloy's order has two planes of pure Si and two of half Ge in turn, which a trend with depth will follow. The three planes beside interface 2 have no Ge."}], "members": [{"member": "0%: a vacancy of Si, 2.1 Å into the Si from interface 1, Si(001) under SiO₂ (at Si95, which was bonded to four Si), from the valence edge of Si", "note": "In HSE06's charge +2, +1, 0, −1 and −2 a neighbouring Si has moved into the vacant site and left its own, which makes another defect. In HSE06 these atoms have left their sites in the clean stack, by up to 2.6 Å: in charge +2, +1, 0 and −1, O208. The energies and levels of such a charge include that rearrangement. In HSE06's charge +2, +1, 0 and −1 the defect's rebonding has left Si99 short of a bond, about 4 Å away and 0.9 Å into the Si from interface 1, Si(001) under SiO₂. In charge +1 and −1 an unpaired electron is centred there. In HSE06's charge −2 the defect's rebonding has left Si82 short of a bond, about 5 Å away and 3.3 Å into the Si from interface 1, Si(001) under SiO₂. A carrier on such an atom counts as staying at the defect, but the place given and the model of the images don't follow it there. ", "HSE06": -0.1, "HISS": -0.02, "r²SCAN": -0.21}, {"member": "25%: a vacancy of Ge, 2.1 Å into the Si₀.₇₅Ge₀.₂₅ from interface 1, strained Si₀.₇₅Ge₀.₂₅(001) under SiO₂ (at Ge95, which was bonded to three Si and one Ge), from the valence edge of Si₀.₇₅Ge₀.₂₅", "note": "In HSE06's charge +1, 0 and −1 a neighbouring Si has moved into the vacant site and left its own, which makes another defect. So a level between such a charge and another joins two different defects. In HSE06 these atoms have left their sites in the clean stack, by up to 2.2 Å: in charge +2, Si98; in charge +1, Si98 and O208; in charge 0 and −1, O208. The energies and levels of such a charge include that rearrangement. In charge +1 the atoms ended in different forms in HSE06 and r²SCAN, so part of their difference is one of structure. In HSE06's charge +1, 0 and −1 the defect's rebonding has left Si99 short of a bond, about 4 Å away and 0.9 Å into the Si₀.₇₅Ge₀.₂₅ from interface 1, strained Si₀.₇₅Ge₀.₂₅(001) under SiO₂. In charge −1 an unpaired electron is centred there. A carrier on such an atom counts as staying at the defect, but the place given and the model of the images don't follow it there. A cell of twice the area moves HSE06's energy of charge +2 by +0.21 eV, so the values aren't converged to better than that.", "HSE06": -0.33, "HISS": -0.38}]}, {"quantity": "the level +1/0, in eV over the valence edge that each member names", "methods_and_checks": [{"for": ["0%: a vacancy of Si, 2.1 Å into the Si from interface 1, Si(001) under SiO₂ (at Si95, which was bonded to four Si), from the valence edge of Si"], "about": "Plane-wave PAW DFT, with waves that fade out about a cutoff of 510 eV and end at 561, the one k-point (¼, ¼, ¼) and 0.01 eV of Gaussian smearing. The meta-GGA r²SCAN and the screened hybrid HSE06 each relaxed all the atoms, at a fixed lattice. Each cell is a periodic stack of 200 to 350 atoms or so, and a charge's images are corrected for in a model of layered dielectrics. Each charge has the lowest form that a search found near that site with the charge kept at the defect. Where a level lies outside the stack's gap, one of its charges is only metastable, and may lie several eV over a form that gives its carrier to the bands. A layer's band edges are calculated apart, in the same functional on a k-mesh, and lined up by the potential at its inner atoms. They are the bulk material's, and lack a thin layer's confinement, though a monolayer's are those of the lone sheet. A crystal's have r²SCAN's shift from spin–orbit coupling, which nothing else has, and a glass's lie in the tails of its bands. Against 10 measured levels of dangling bonds at Si and SiC under SiO₂, HSE06 was 0.58 eV off on average (28% of the gap). That failed our check, as it did no better between like cases than predicting no change. On Si its +1/0 levels were on average 0.31 eV too low (28%), and its 0/−1 levels 0.13 eV too high (12%). On SiC those of a C adatom over a second-layer C, which may not be the measured centre, were 2.01 eV too high (62%). Against 46 measured levels of main-group defects in bulk crystals, placed in the middle of such stacks' channels, HSE06 gave a value for 43, and was 0.13 eV off on average (7% of the gap). That missed our marks, but beat predicting no change between like cases. Against 24 measured levels of transition metals placed likewise, HSE06 was 0.18 eV off on average (13% of the gap). That passed our check. Against 9 measured levels in insulators, which are less surely assigned, HSE06 gave a value for 7, and was 0.54 eV off on average (8% of the insulator's calculated gap), mostly too low. That missed our marks, but beat predicting no change between like cases. Against 36 measured valence offsets at insulators, HSE06 was 0.73 eV off on average (36% of their size), mostly too low. That missed our marks, but beat predicting no change between like cases. HSE06's isotropic hyperfine couplings were a median of 22% from 9 measured ones. That missed our marks, but beat predicting no change between like cases. On SiO₂ on Si(001) (model 3): The disorder of so small a cell leaves a built-in field of about 0.5 V/nm in the film, in HSE06, which shifts its levels with depth."}, {"for": ["25%: a vacancy of Ge, 2.1 Å into the Si₀.₇₅Ge₀.₂₅ from interface 1, strained Si₀.₇₅Ge₀.₂₅(001) under SiO₂ (at Ge95, which was bonded to three Si and one Ge), from the valence edge of Si₀.₇₅Ge₀.₂₅"], "about": "Plane-wave PAW DFT, with waves that fade out about a cutoff of 510 eV and end at 561, the one k-point (¼, ¼, ¼) and 0.01 eV of Gaussian smearing. The meta-GGA r²SCAN and the screened hybrid HSE06 each relaxed all the atoms, at a fixed lattice. Each cell is a periodic stack of 200 to 350 atoms or so, and a charge's images are corrected for in a model of layered dielectrics. Each charge has the lowest form that a search found near that site with the charge kept at the defect. Where a level lies outside the stack's gap, one of its charges is only metastable, and may lie several eV over a form that gives its carrier to the bands. A layer's band edges are calculated apart, in the same functional on a k-mesh, and lined up by the potential at its inner atoms. They are the bulk material's, and lack a thin layer's confinement, though a monolayer's are those of the lone sheet. A crystal's have r²SCAN's shift from spin–orbit coupling, which nothing else has, and a glass's lie in the tails of its bands. Against 10 measured levels of dangling bonds at Si and SiC under SiO₂, HSE06 was 0.58 eV off on average (28% of the gap). That failed our check, as it did no better between like cases than predicting no change. On Si its +1/0 levels were on average 0.31 eV too low (28%), and its 0/−1 levels 0.13 eV too high (12%). On SiC those of a C adatom over a second-layer C, which may not be the measured centre, were 2.01 eV too high (62%). Against 46 measured levels of main-group defects in bulk crystals, placed in the middle of such stacks' channels, HSE06 gave a value for 43, and was 0.13 eV off on average (7% of the gap). That missed our marks, but beat predicting no change between like cases. Against 24 measured levels of transition metals placed likewise, HSE06 was 0.18 eV off on average (13% of the gap). That passed our check. Against 9 measured levels in insulators, which are less surely assigned, HSE06 gave a value for 7, and was 0.54 eV off on average (8% of the insulator's calculated gap), mostly too low. That missed our marks, but beat predicting no change between like cases. Against 36 measured valence offsets at insulators, HSE06 was 0.73 eV off on average (36% of their size), mostly too low. That missed our marks, but beat predicting no change between like cases. HSE06's isotropic hyperfine couplings were a median of 22% from 9 measured ones. That missed our marks, but beat predicting no change between like cases. On SiO₂ on strained Si₀.₇₅Ge₀.₂₅(001): The disorder of so small a cell leaves a built-in field of about 0.5 V/nm in the film, in HSE06, which shifts its levels with depth. The alloy's order has two planes of pure Si and two of half Ge in turn, which a trend with depth will follow. The three planes beside interface 2 have no Ge."}], "members": [{"member": "0%: a vacancy of Si, 2.1 Å into the Si from interface 1, Si(001) under SiO₂ (at Si95, which was bonded to four Si), from the valence edge of Si", "note": "In HSE06's charge +2, +1, 0, −1 and −2 a neighbouring Si has moved into the vacant site and left its own, which makes another defect. In HSE06 these atoms have left their sites in the clean stack, by up to 2.6 Å: in charge +2, +1, 0 and −1, O208. The energies and levels of such a charge include that rearrangement. In HSE06's charge +2, +1, 0 and −1 the defect's rebonding has left Si99 short of a bond, about 4 Å away and 0.9 Å into the Si from interface 1, Si(001) under SiO₂. In charge +1 and −1 an unpaired electron is centred there. In HSE06's charge −2 the defect's rebonding has left Si82 short of a bond, about 5 Å away and 3.3 Å into the Si from interface 1, Si(001) under SiO₂. A carrier on such an atom counts as staying at the defect, but the place given and the model of the images don't follow it there. "}, {"member": "25%: a vacancy of Ge, 2.1 Å into the Si₀.₇₅Ge₀.₂₅ from interface 1, strained Si₀.₇₅Ge₀.₂₅(001) under SiO₂ (at Ge95, which was bonded to three Si and one Ge), from the valence edge of Si₀.₇₅Ge₀.₂₅", "note": "In HSE06's charge +1, 0 and −1 a neighbouring Si has moved into the vacant site and left its own, which makes another defect. So a level between such a charge and another joins two different defects. In HSE06 these atoms have left their sites in the clean stack, by up to 2.2 Å: in charge +2, Si98; in charge +1, Si98 and O208; in charge 0 and −1, O208. The energies and levels of such a charge include that rearrangement. In charge +1 the atoms ended in different forms in HSE06 and r²SCAN, so part of their difference is one of structure. In HSE06's charge +1, 0 and −1 the defect's rebonding has left Si99 short of a bond, about 4 Å away and 0.9 Å into the Si₀.₇₅Ge₀.₂₅ from interface 1, strained Si₀.₇₅Ge₀.₂₅(001) under SiO₂. In charge −1 an unpaired electron is centred there. A carrier on such an atom counts as staying at the defect, but the place given and the model of the images don't follow it there. A cell of twice the area moves HSE06's energy of charge +2 by +0.21 eV, so the values aren't converged to better than that.", "HSE06": -0.2, "HISS": 0.01, "TASK": -0.42, "r²SCAN": -0.37}]}, {"quantity": "the level 0/−1, in eV over the valence edge that each member names", "methods_and_checks": [{"for": ["0%: a vacancy of Si, 2.1 Å into the Si from interface 1, Si(001) under SiO₂ (at Si95, which was bonded to four Si), from the valence edge of Si"], "about": "Plane-wave PAW DFT, with waves that fade out about a cutoff of 510 eV and end at 561, the one k-point (¼, ¼, ¼) and 0.01 eV of Gaussian smearing. The meta-GGA r²SCAN and the screened hybrid HSE06 each relaxed all the atoms, at a fixed lattice. Each cell is a periodic stack of 200 to 350 atoms or so, and a charge's images are corrected for in a model of layered dielectrics. Each charge has the lowest form that a search found near that site with the charge kept at the defect. Where a level lies outside the stack's gap, one of its charges is only metastable, and may lie several eV over a form that gives its carrier to the bands. A layer's band edges are calculated apart, in the same functional on a k-mesh, and lined up by the potential at its inner atoms. They are the bulk material's, and lack a thin layer's confinement, though a monolayer's are those of the lone sheet. A crystal's have r²SCAN's shift from spin–orbit coupling, which nothing else has, and a glass's lie in the tails of its bands. Against 10 measured levels of dangling bonds at Si and SiC under SiO₂, HSE06 was 0.58 eV off on average (28% of the gap). That failed our check, as it did no better between like cases than predicting no change. On Si its +1/0 levels were on average 0.31 eV too low (28%), and its 0/−1 levels 0.13 eV too high (12%). On SiC those of a C adatom over a second-layer C, which may not be the measured centre, were 2.01 eV too high (62%). Against 46 measured levels of main-group defects in bulk crystals, placed in the middle of such stacks' channels, HSE06 gave a value for 43, and was 0.13 eV off on average (7% of the gap). That missed our marks, but beat predicting no change between like cases. Against 24 measured levels of transition metals placed likewise, HSE06 was 0.18 eV off on average (13% of the gap). That passed our check. Against 9 measured levels in insulators, which are less surely assigned, HSE06 gave a value for 7, and was 0.54 eV off on average (8% of the insulator's calculated gap), mostly too low. That missed our marks, but beat predicting no change between like cases. Against 36 measured valence offsets at insulators, HSE06 was 0.73 eV off on average (36% of their size), mostly too low. That missed our marks, but beat predicting no change between like cases. HSE06's isotropic hyperfine couplings were a median of 22% from 9 measured ones. That missed our marks, but beat predicting no change between like cases. On SiO₂ on Si(001) (model 3): The disorder of so small a cell leaves a built-in field of about 0.5 V/nm in the film, in HSE06, which shifts its levels with depth."}, {"for": ["25%: a vacancy of Ge, 2.1 Å into the Si₀.₇₅Ge₀.₂₅ from interface 1, strained Si₀.₇₅Ge₀.₂₅(001) under SiO₂ (at Ge95, which was bonded to three Si and one Ge), from the valence edge of Si₀.₇₅Ge₀.₂₅"], "about": "Plane-wave PAW DFT, with waves that fade out about a cutoff of 510 eV and end at 561, the one k-point (¼, ¼, ¼) and 0.01 eV of Gaussian smearing. The meta-GGA r²SCAN and the screened hybrid HSE06 each relaxed all the atoms, at a fixed lattice. Each cell is a periodic stack of 200 to 350 atoms or so, and a charge's images are corrected for in a model of layered dielectrics. Each charge has the lowest form that a search found near that site with the charge kept at the defect. Where a level lies outside the stack's gap, one of its charges is only metastable, and may lie several eV over a form that gives its carrier to the bands. A layer's band edges are calculated apart, in the same functional on a k-mesh, and lined up by the potential at its inner atoms. They are the bulk material's, and lack a thin layer's confinement, though a monolayer's are those of the lone sheet. A crystal's have r²SCAN's shift from spin–orbit coupling, which nothing else has, and a glass's lie in the tails of its bands. Against 10 measured levels of dangling bonds at Si and SiC under SiO₂, HSE06 was 0.58 eV off on average (28% of the gap). That failed our check, as it did no better between like cases than predicting no change. On Si its +1/0 levels were on average 0.31 eV too low (28%), and its 0/−1 levels 0.13 eV too high (12%). On SiC those of a C adatom over a second-layer C, which may not be the measured centre, were 2.01 eV too high (62%). Against 46 measured levels of main-group defects in bulk crystals, placed in the middle of such stacks' channels, HSE06 gave a value for 43, and was 0.13 eV off on average (7% of the gap). That missed our marks, but beat predicting no change between like cases. Against 24 measured levels of transition metals placed likewise, HSE06 was 0.18 eV off on average (13% of the gap). That passed our check. Against 9 measured levels in insulators, which are less surely assigned, HSE06 gave a value for 7, and was 0.54 eV off on average (8% of the insulator's calculated gap), mostly too low. That missed our marks, but beat predicting no change between like cases. Against 36 measured valence offsets at insulators, HSE06 was 0.73 eV off on average (36% of their size), mostly too low. That missed our marks, but beat predicting no change between like cases. HSE06's isotropic hyperfine couplings were a median of 22% from 9 measured ones. That missed our marks, but beat predicting no change between like cases. On SiO₂ on strained Si₀.₇₅Ge₀.₂₅(001): The disorder of so small a cell leaves a built-in field of about 0.5 V/nm in the film, in HSE06, which shifts its levels with depth. The alloy's order has two planes of pure Si and two of half Ge in turn, which a trend with depth will follow. The three planes beside interface 2 have no Ge."}, {"for": ["50%: a vacancy of Ge, 2.1 Å into the Si₀.₅Ge₀.₅ from interface 1, strained Si₀.₅Ge₀.₅(001) under SiO₂ (at Ge95, which was bonded to two Ge and two Si), from the valence edge of Si₀.₅Ge₀.₅"], "about": "Plane-wave PAW DFT, with waves that fade out about a cutoff of 510 eV and end at 561, the one k-point (¼, ¼, ¼) and 0.01 eV of Gaussian smearing. The meta-GGA r²SCAN and the screened hybrid HSE06 each relaxed all the atoms, at a fixed lattice. Each cell is a periodic stack of 200 to 350 atoms or so, and a charge's images are corrected for in a model of layered dielectrics. Each charge has the lowest form that a search found near that site with the charge kept at the defect. Where a level lies outside the stack's gap, one of its charges is only metastable, and may lie several eV over a form that gives its carrier to the bands. A layer's band edges are calculated apart, in the same functional on a k-mesh, and lined up by the potential at its inner atoms. They are the bulk material's, and lack a thin layer's confinement, though a monolayer's are those of the lone sheet. A crystal's have r²SCAN's shift from spin–orbit coupling, which nothing else has, and a glass's lie in the tails of its bands. Against 10 measured levels of dangling bonds at Si and SiC under SiO₂, HSE06 was 0.58 eV off on average (28% of the gap). That failed our check, as it did no better between like cases than predicting no change. On Si its +1/0 levels were on average 0.31 eV too low (28%), and its 0/−1 levels 0.13 eV too high (12%). On SiC those of a C adatom over a second-layer C, which may not be the measured centre, were 2.01 eV too high (62%). Against 46 measured levels of main-group defects in bulk crystals, placed in the middle of such stacks' channels, HSE06 gave a value for 43, and was 0.13 eV off on average (7% of the gap). That missed our marks, but beat predicting no change between like cases. Against 24 measured levels of transition metals placed likewise, HSE06 was 0.18 eV off on average (13% of the gap). That passed our check. Against 9 measured levels in insulators, which are less surely assigned, HSE06 gave a value for 7, and was 0.54 eV off on average (8% of the insulator's calculated gap), mostly too low. That missed our marks, but beat predicting no change between like cases. Against 36 measured valence offsets at insulators, HSE06 was 0.73 eV off on average (36% of their size), mostly too low. That missed our marks, but beat predicting no change between like cases. HSE06's isotropic hyperfine couplings were a median of 22% from 9 measured ones. That missed our marks, but beat predicting no change between like cases. On SiO₂ on strained Si₀.₅Ge₀.₅(001): The disorder of so small a cell leaves a built-in field of about 0.5 V/nm in the film, in HSE06, which shifts its levels with depth."}], "members": [{"member": "0%: a vacancy of Si, 2.1 Å into the Si from interface 1, Si(001) under SiO₂ (at Si95, which was bonded to four Si), from the valence edge of Si", "note": "In HSE06's charge +2, +1, 0, −1 and −2 a neighbouring Si has moved into the vacant site and left its own, which makes another defect. In HSE06 these atoms have left their sites in the clean stack, by up to 2.6 Å: in charge +2, +1, 0 and −1, O208. The energies and levels of such a charge include that rearrangement. In HSE06's charge +2, +1, 0 and −1 the defect's rebonding has left Si99 short of a bond, about 4 Å away and 0.9 Å into the Si from interface 1, Si(001) under SiO₂. In charge +1 and −1 an unpaired electron is centred there. In HSE06's charge −2 the defect's rebonding has left Si82 short of a bond, about 5 Å away and 3.3 Å into the Si from interface 1, Si(001) under SiO₂. A carrier on such an atom counts as staying at the defect, but the place given and the model of the images don't follow it there. ", "HSE06": 0.73, "HISS": 0.89, "TASK": 0.42, "r²SCAN": 0.44}, {"member": "25%: a vacancy of Ge, 2.1 Å into the Si₀.₇₅Ge₀.₂₅ from interface 1, strained Si₀.₇₅Ge₀.₂₅(001) under SiO₂ (at Ge95, which was bonded to three Si and one Ge), from the valence edge of Si₀.₇₅Ge₀.₂₅", "note": "In HSE06's charge +1, 0 and −1 a neighbouring Si has moved into the vacant site and left its own, which makes another defect. So a level between such a charge and another joins two different defects. In HSE06 these atoms have left their sites in the clean stack, by up to 2.2 Å: in charge +2, Si98; in charge +1, Si98 and O208; in charge 0 and −1, O208. The energies and levels of such a charge include that rearrangement. In charge +1 the atoms ended in different forms in HSE06 and r²SCAN, so part of their difference is one of structure. In HSE06's charge +1, 0 and −1 the defect's rebonding has left Si99 short of a bond, about 4 Å away and 0.9 Å into the Si₀.₇₅Ge₀.₂₅ from interface 1, strained Si₀.₇₅Ge₀.₂₅(001) under SiO₂. In charge −1 an unpaired electron is centred there. A carrier on such an atom counts as staying at the defect, but the place given and the model of the images don't follow it there. A cell of twice the area moves HSE06's energy of charge +2 by +0.21 eV, so the values aren't converged to better than that.", "HISS": 0.59, "TASK": 0.15, "r²SCAN": 0.18}, {"member": "50%: a vacancy of Ge, 2.1 Å into the Si₀.₅Ge₀.₅ from interface 1, strained Si₀.₅Ge₀.₅(001) under SiO₂ (at Ge95, which was bonded to two Ge and two Si), from the valence edge of Si₀.₅Ge₀.₅", "note": "In HSE06's charge 0, −1 and −2 a neighbouring Si has moved into the vacant site and left its own, which makes another defect. In HSE06 these atoms have left their sites in the clean stack, by up to 2.2 Å: in charge 0 and −1, O208. The energies and levels of such a charge include that rearrangement. In HSE06's charge 0 and −1 the defect's rebonding has left Si99 short of a bond, about 4 Å away and 0.9 Å into the Si₀.₅Ge₀.₅ from interface 1, strained Si₀.₅Ge₀.₅(001) under SiO₂. In charge −1 an unpaired electron is centred there. In HSE06's charge −2 the defect's rebonding has left Ge82 short of a bond, about 5 Å away and 3.3 Å into the Si₀.₅Ge₀.₅ from interface 1, strained Si₀.₅Ge₀.₅(001) under SiO₂. A carrier on such an atom counts as staying at the defect, but the place given and the model of the images don't follow it there. ", "HSE06": 0.23, "HISS": 0.35, "TASK": -0.05, "r²SCAN": -0.02}]}, {"quantity": "the level −1/−2, in eV over the valence edge that each member names", "methods_and_checks": [{"for": ["0%: a vacancy of Si, 2.1 Å into the Si from interface 1, Si(001) under SiO₂ (at Si95, which was bonded to four Si), from the valence edge of Si"], "about": "Plane-wave PAW DFT, with waves that fade out about a cutoff of 510 eV and end at 561, the one k-point (¼, ¼, ¼) and 0.01 eV of Gaussian smearing. The meta-GGA r²SCAN and the screened hybrid HSE06 each relaxed all the atoms, at a fixed lattice. Each cell is a periodic stack of 200 to 350 atoms or so, and a charge's images are corrected for in a model of layered dielectrics. Each charge has the lowest form that a search found near that site with the charge kept at the defect. Where a level lies outside the stack's gap, one of its charges is only metastable, and may lie several eV over a form that gives its carrier to the bands. A layer's band edges are calculated apart, in the same functional on a k-mesh, and lined up by the potential at its inner atoms. They are the bulk material's, and lack a thin layer's confinement, though a monolayer's are those of the lone sheet. A crystal's have r²SCAN's shift from spin–orbit coupling, which nothing else has, and a glass's lie in the tails of its bands. Against 10 measured levels of dangling bonds at Si and SiC under SiO₂, HSE06 was 0.58 eV off on average (28% of the gap). That failed our check, as it did no better between like cases than predicting no change. On Si its +1/0 levels were on average 0.31 eV too low (28%), and its 0/−1 levels 0.13 eV too high (12%). On SiC those of a C adatom over a second-layer C, which may not be the measured centre, were 2.01 eV too high (62%). Against 46 measured levels of main-group defects in bulk crystals, placed in the middle of such stacks' channels, HSE06 gave a value for 43, and was 0.13 eV off on average (7% of the gap). That missed our marks, but beat predicting no change between like cases. Against 24 measured levels of transition metals placed likewise, HSE06 was 0.18 eV off on average (13% of the gap). That passed our check. Against 9 measured levels in insulators, which are less surely assigned, HSE06 gave a value for 7, and was 0.54 eV off on average (8% of the insulator's calculated gap), mostly too low. That missed our marks, but beat predicting no change between like cases. Against 36 measured valence offsets at insulators, HSE06 was 0.73 eV off on average (36% of their size), mostly too low. That missed our marks, but beat predicting no change between like cases. HSE06's isotropic hyperfine couplings were a median of 22% from 9 measured ones. That missed our marks, but beat predicting no change between like cases. On SiO₂ on Si(001) (model 3): The disorder of so small a cell leaves a built-in field of about 0.5 V/nm in the film, in HSE06, which shifts its levels with depth."}, {"for": ["25%: a vacancy of Ge, 2.1 Å into the Si₀.₇₅Ge₀.₂₅ from interface 1, strained Si₀.₇₅Ge₀.₂₅(001) under SiO₂ (at Ge95, which was bonded to three Si and one Ge), from the valence edge of Si₀.₇₅Ge₀.₂₅"], "about": "Plane-wave PAW DFT, with waves that fade out about a cutoff of 510 eV and end at 561, the one k-point (¼, ¼, ¼) and 0.01 eV of Gaussian smearing. The meta-GGA r²SCAN and the screened hybrid HSE06 each relaxed all the atoms, at a fixed lattice. Each cell is a periodic stack of 200 to 350 atoms or so, and a charge's images are corrected for in a model of layered dielectrics. Each charge has the lowest form that a search found near that site with the charge kept at the defect. Where a level lies outside the stack's gap, one of its charges is only metastable, and may lie several eV over a form that gives its carrier to the bands. A layer's band edges are calculated apart, in the same functional on a k-mesh, and lined up by the potential at its inner atoms. They are the bulk material's, and lack a thin layer's confinement, though a monolayer's are those of the lone sheet. A crystal's have r²SCAN's shift from spin–orbit coupling, which nothing else has, and a glass's lie in the tails of its bands. Against 10 measured levels of dangling bonds at Si and SiC under SiO₂, HSE06 was 0.58 eV off on average (28% of the gap). That failed our check, as it did no better between like cases than predicting no change. On Si its +1/0 levels were on average 0.31 eV too low (28%), and its 0/−1 levels 0.13 eV too high (12%). On SiC those of a C adatom over a second-layer C, which may not be the measured centre, were 2.01 eV too high (62%). Against 46 measured levels of main-group defects in bulk crystals, placed in the middle of such stacks' channels, HSE06 gave a value for 43, and was 0.13 eV off on average (7% of the gap). That missed our marks, but beat predicting no change between like cases. Against 24 measured levels of transition metals placed likewise, HSE06 was 0.18 eV off on average (13% of the gap). That passed our check. Against 9 measured levels in insulators, which are less surely assigned, HSE06 gave a value for 7, and was 0.54 eV off on average (8% of the insulator's calculated gap), mostly too low. That missed our marks, but beat predicting no change between like cases. Against 36 measured valence offsets at insulators, HSE06 was 0.73 eV off on average (36% of their size), mostly too low. That missed our marks, but beat predicting no change between like cases. HSE06's isotropic hyperfine couplings were a median of 22% from 9 measured ones. That missed our marks, but beat predicting no change between like cases. On SiO₂ on strained Si₀.₇₅Ge₀.₂₅(001): The disorder of so small a cell leaves a built-in field of about 0.5 V/nm in the film, in HSE06, which shifts its levels with depth. The alloy's order has two planes of pure Si and two of half Ge in turn, which a trend with depth will follow. The three planes beside interface 2 have no Ge."}, {"for": ["50%: a vacancy of Ge, 2.1 Å into the Si₀.₅Ge₀.₅ from interface 1, strained Si₀.₅Ge₀.₅(001) under SiO₂ (at Ge95, which was bonded to two Ge and two Si), from the valence edge of Si₀.₅Ge₀.₅"], "about": "Plane-wave PAW DFT, with waves that fade out about a cutoff of 510 eV and end at 561, the one k-point (¼, ¼, ¼) and 0.01 eV of Gaussian smearing. The meta-GGA r²SCAN and the screened hybrid HSE06 each relaxed all the atoms, at a fixed lattice. Each cell is a periodic stack of 200 to 350 atoms or so, and a charge's images are corrected for in a model of layered dielectrics. Each charge has the lowest form that a search found near that site with the charge kept at the defect. Where a level lies outside the stack's gap, one of its charges is only metastable, and may lie several eV over a form that gives its carrier to the bands. A layer's band edges are calculated apart, in the same functional on a k-mesh, and lined up by the potential at its inner atoms. They are the bulk material's, and lack a thin layer's confinement, though a monolayer's are those of the lone sheet. A crystal's have r²SCAN's shift from spin–orbit coupling, which nothing else has, and a glass's lie in the tails of its bands. Against 10 measured levels of dangling bonds at Si and SiC under SiO₂, HSE06 was 0.58 eV off on average (28% of the gap). That failed our check, as it did no better between like cases than predicting no change. On Si its +1/0 levels were on average 0.31 eV too low (28%), and its 0/−1 levels 0.13 eV too high (12%). On SiC those of a C adatom over a second-layer C, which may not be the measured centre, were 2.01 eV too high (62%). Against 46 measured levels of main-group defects in bulk crystals, placed in the middle of such stacks' channels, HSE06 gave a value for 43, and was 0.13 eV off on average (7% of the gap). That missed our marks, but beat predicting no change between like cases. Against 24 measured levels of transition metals placed likewise, HSE06 was 0.18 eV off on average (13% of the gap). That passed our check. Against 9 measured levels in insulators, which are less surely assigned, HSE06 gave a value for 7, and was 0.54 eV off on average (8% of the insulator's calculated gap), mostly too low. That missed our marks, but beat predicting no change between like cases. Against 36 measured valence offsets at insulators, HSE06 was 0.73 eV off on average (36% of their size), mostly too low. That missed our marks, but beat predicting no change between like cases. HSE06's isotropic hyperfine couplings were a median of 22% from 9 measured ones. That missed our marks, but beat predicting no change between like cases. On SiO₂ on strained Si₀.₅Ge₀.₅(001): The disorder of so small a cell leaves a built-in field of about 0.5 V/nm in the film, in HSE06, which shifts its levels with depth."}], "members": [{"member": "0%: a vacancy of Si, 2.1 Å into the Si from interface 1, Si(001) under SiO₂ (at Si95, which was bonded to four Si), from the valence edge of Si", "note": "In HSE06's charge +2, +1, 0, −1 and −2 a neighbouring Si has moved into the vacant site and left its own, which makes another defect. In HSE06 these atoms have left their sites in the clean stack, by up to 2.6 Å: in charge +2, +1, 0 and −1, O208. The energies and levels of such a charge include that rearrangement. In HSE06's charge +2, +1, 0 and −1 the defect's rebonding has left Si99 short of a bond, about 4 Å away and 0.9 Å into the Si from interface 1, Si(001) under SiO₂. In charge +1 and −1 an unpaired electron is centred there. In HSE06's charge −2 the defect's rebonding has left Si82 short of a bond, about 5 Å away and 3.3 Å into the Si from interface 1, Si(001) under SiO₂. A carrier on such an atom counts as staying at the defect, but the place given and the model of the images don't follow it there. ", "HSE06": 1.45, "HISS": 1.96, "TASK": 1.12, "r²SCAN": 1.18}, {"member": "25%: a vacancy of Ge, 2.1 Å into the Si₀.₇₅Ge₀.₂₅ from interface 1, strained Si₀.₇₅Ge₀.₂₅(001) under SiO₂ (at Ge95, which was bonded to three Si and one Ge), from the valence edge of Si₀.₇₅Ge₀.₂₅", "note": "In HSE06's charge +1, 0 and −1 a neighbouring Si has moved into the vacant site and left its own, which makes another defect. So a level between such a charge and another joins two different defects. In HSE06 these atoms have left their sites in the clean stack, by up to 2.2 Å: in charge +2, Si98; in charge +1, Si98 and O208; in charge 0 and −1, O208. The energies and levels of such a charge include that rearrangement. In charge +1 the atoms ended in different forms in HSE06 and r²SCAN, so part of their difference is one of structure. In HSE06's charge +1, 0 and −1 the defect's rebonding has left Si99 short of a bond, about 4 Å away and 0.9 Å into the Si₀.₇₅Ge₀.₂₅ from interface 1, strained Si₀.₇₅Ge₀.₂₅(001) under SiO₂. In charge −1 an unpaired electron is centred there. A carrier on such an atom counts as staying at the defect, but the place given and the model of the images don't follow it there. A cell of twice the area moves HSE06's energy of charge +2 by +0.21 eV, so the values aren't converged to better than that.", "HSE06": 1.12, "HISS": 1.6, "TASK": 0.68, "r²SCAN": 0.85}, {"member": "50%: a vacancy of Ge, 2.1 Å into the Si₀.₅Ge₀.₅ from interface 1, strained Si₀.₅Ge₀.₅(001) under SiO₂ (at Ge95, which was bonded to two Ge and two Si), from the valence edge of Si₀.₅Ge₀.₅", "note": "In HSE06's charge 0, −1 and −2 a neighbouring Si has moved into the vacant site and left its own, which makes another defect. In HSE06 these atoms have left their sites in the clean stack, by up to 2.2 Å: in charge 0 and −1, O208. The energies and levels of such a charge include that rearrangement. In HSE06's charge 0 and −1 the defect's rebonding has left Si99 short of a bond, about 4 Å away and 0.9 Å into the Si₀.₅Ge₀.₅ from interface 1, strained Si₀.₅Ge₀.₅(001) under SiO₂. In charge −1 an unpaired electron is centred there. In HSE06's charge −2 the defect's rebonding has left Ge82 short of a bond, about 5 Å away and 3.3 Å into the Si₀.₅Ge₀.₅ from interface 1, strained Si₀.₅Ge₀.₅(001) under SiO₂. A carrier on such an atom counts as staying at the defect, but the place given and the model of the images don't follow it there. ", "HSE06": 0.61, "HISS": 1.11, "TASK": 0.33, "r²SCAN": 0.39}], "agreement": {"margin": 0.05, "HISS against HSE06": {"on_each_member's_sign": {"agree": 3, "disagree": 0}, "on_each_pair's_order": {"agree": 3, "disagree": 0}, "mean_difference": 0.497, "mean_absolute_difference_as_percent_of_the_mean_size": 46.9, "mean_absolute_difference_in_changes_between_members_as_percent_of_their_mean_size": 3.6}, "TASK against HSE06": {"on_each_member's_sign": {"agree": 3, "disagree": 0}, "on_each_pair's_order": {"agree": 3, "disagree": 0}, "mean_difference": -0.35, "mean_absolute_difference_as_percent_of_the_mean_size": 33.0, "mean_absolute_difference_in_changes_between_members_as_percent_of_their_mean_size": 19.0}, "r²SCAN against HSE06": {"on_each_member's_sign": {"agree": 3, "disagree": 0}, "on_each_pair's_order": {"agree": 3, "disagree": 0}, "mean_difference": -0.253, "mean_absolute_difference_as_percent_of_the_mean_size": 23.9, "mean_absolute_difference_in_changes_between_members_as_percent_of_their_mean_size": 6.0}}}, {"quantity": "the formation energy of charge +2, in eV, with atoms exchanged with their elements and the Fermi level at the valence edge that each member names", "methods_and_checks": [{"for": ["0%: a vacancy of Si, 2.1 Å into the Si from interface 1, Si(001) under SiO₂ (at Si95, which was bonded to four Si), from the valence edge of Si"], "about": "Plane-wave PAW DFT, with waves that fade out about a cutoff of 510 eV and end at 561, the one k-point (¼, ¼, ¼) and 0.01 eV of Gaussian smearing. The meta-GGA r²SCAN and the screened hybrid HSE06 each relaxed all the atoms, at a fixed lattice. Each cell is a periodic stack of 200 to 350 atoms or so, and a charge's images are corrected for in a model of layered dielectrics. Each charge has the lowest form that a search found near that site with the charge kept at the defect. Where a level lies outside the stack's gap, one of its charges is only metastable, and may lie several eV over a form that gives its carrier to the bands. A layer's band edges are calculated apart, in the same functional on a k-mesh, and lined up by the potential at its inner atoms. They are the bulk material's, and lack a thin layer's confinement, though a monolayer's are those of the lone sheet. A crystal's have r²SCAN's shift from spin–orbit coupling, which nothing else has, and a glass's lie in the tails of its bands. Against 10 measured levels of dangling bonds at Si and SiC under SiO₂, HSE06 was 0.58 eV off on average (28% of the gap). That failed our check, as it did no better between like cases than predicting no change. On Si its +1/0 levels were on average 0.31 eV too low (28%), and its 0/−1 levels 0.13 eV too high (12%). On SiC those of a C adatom over a second-layer C, which may not be the measured centre, were 2.01 eV too high (62%). Against 46 measured levels of main-group defects in bulk crystals, placed in the middle of such stacks' channels, HSE06 gave a value for 43, and was 0.13 eV off on average (7% of the gap). That missed our marks, but beat predicting no change between like cases. Against 24 measured levels of transition metals placed likewise, HSE06 was 0.18 eV off on average (13% of the gap). That passed our check. Against 9 measured levels in insulators, which are less surely assigned, HSE06 gave a value for 7, and was 0.54 eV off on average (8% of the insulator's calculated gap), mostly too low. That missed our marks, but beat predicting no change between like cases. Against 36 measured valence offsets at insulators, HSE06 was 0.73 eV off on average (36% of their size), mostly too low. That missed our marks, but beat predicting no change between like cases. HSE06's isotropic hyperfine couplings were a median of 22% from 9 measured ones. That missed our marks, but beat predicting no change between like cases. On SiO₂ on Si(001) (model 3): The disorder of so small a cell leaves a built-in field of about 0.5 V/nm in the film, in HSE06, which shifts its levels with depth."}, {"for": ["25%: a vacancy of Ge, 2.1 Å into the Si₀.₇₅Ge₀.₂₅ from interface 1, strained Si₀.₇₅Ge₀.₂₅(001) under SiO₂ (at Ge95, which was bonded to three Si and one Ge), from the valence edge of Si₀.₇₅Ge₀.₂₅"], "about": "Plane-wave PAW DFT, with waves that fade out about a cutoff of 510 eV and end at 561, the one k-point (¼, ¼, ¼) and 0.01 eV of Gaussian smearing. The meta-GGA r²SCAN and the screened hybrid HSE06 each relaxed all the atoms, at a fixed lattice. Each cell is a periodic stack of 200 to 350 atoms or so, and a charge's images are corrected for in a model of layered dielectrics. Each charge has the lowest form that a search found near that site with the charge kept at the defect. Where a level lies outside the stack's gap, one of its charges is only metastable, and may lie several eV over a form that gives its carrier to the bands. A layer's band edges are calculated apart, in the same functional on a k-mesh, and lined up by the potential at its inner atoms. They are the bulk material's, and lack a thin layer's confinement, though a monolayer's are those of the lone sheet. A crystal's have r²SCAN's shift from spin–orbit coupling, which nothing else has, and a glass's lie in the tails of its bands. Against 10 measured levels of dangling bonds at Si and SiC under SiO₂, HSE06 was 0.58 eV off on average (28% of the gap). That failed our check, as it did no better between like cases than predicting no change. On Si its +1/0 levels were on average 0.31 eV too low (28%), and its 0/−1 levels 0.13 eV too high (12%). On SiC those of a C adatom over a second-layer C, which may not be the measured centre, were 2.01 eV too high (62%). Against 46 measured levels of main-group defects in bulk crystals, placed in the middle of such stacks' channels, HSE06 gave a value for 43, and was 0.13 eV off on average (7% of the gap). That missed our marks, but beat predicting no change between like cases. Against 24 measured levels of transition metals placed likewise, HSE06 was 0.18 eV off on average (13% of the gap). That passed our check. Against 9 measured levels in insulators, which are less surely assigned, HSE06 gave a value for 7, and was 0.54 eV off on average (8% of the insulator's calculated gap), mostly too low. That missed our marks, but beat predicting no change between like cases. Against 36 measured valence offsets at insulators, HSE06 was 0.73 eV off on average (36% of their size), mostly too low. That missed our marks, but beat predicting no change between like cases. HSE06's isotropic hyperfine couplings were a median of 22% from 9 measured ones. That missed our marks, but beat predicting no change between like cases. On SiO₂ on strained Si₀.₇₅Ge₀.₂₅(001): The disorder of so small a cell leaves a built-in field of about 0.5 V/nm in the film, in HSE06, which shifts its levels with depth. The alloy's order has two planes of pure Si and two of half Ge in turn, which a trend with depth will follow. The three planes beside interface 2 have no Ge."}], "members": [{"member": "0%: a vacancy of Si, 2.1 Å into the Si from interface 1, Si(001) under SiO₂ (at Si95, which was bonded to four Si), from the valence edge of Si", "note": "In HSE06's charge +2, +1, 0, −1 and −2 a neighbouring Si has moved into the vacant site and left its own, which makes another defect. In HSE06 these atoms have left their sites in the clean stack, by up to 2.6 Å: in charge +2, +1, 0 and −1, O208. The energies and levels of such a charge include that rearrangement. In HSE06's charge +2, +1, 0 and −1 the defect's rebonding has left Si99 short of a bond, about 4 Å away and 0.9 Å into the Si from interface 1, Si(001) under SiO₂. In charge +1 and −1 an unpaired electron is centred there. In HSE06's charge −2 the defect's rebonding has left Si82 short of a bond, about 5 Å away and 3.3 Å into the Si from interface 1, Si(001) under SiO₂. A carrier on such an atom counts as staying at the defect, but the place given and the model of the images don't follow it there. ", "HSE06": 1.68, "HISS": 1.53, "r²SCAN": 2.05}, {"member": "25%: a vacancy of Ge, 2.1 Å into the Si₀.₇₅Ge₀.₂₅ from interface 1, strained Si₀.₇₅Ge₀.₂₅(001) under SiO₂ (at Ge95, which was bonded to three Si and one Ge), from the valence edge of Si₀.₇₅Ge₀.₂₅", "note": "In HSE06's charge +1, 0 and −1 a neighbouring Si has moved into the vacant site and left its own, which makes another defect. So a level between such a charge and another joins two different defects. In HSE06 these atoms have left their sites in the clean stack, by up to 2.2 Å: in charge +2, Si98; in charge +1, Si98 and O208; in charge 0 and −1, O208. The energies and levels of such a charge include that rearrangement. In charge +1 the atoms ended in different forms in HSE06 and r²SCAN, so part of their difference is one of structure. In HSE06's charge +1, 0 and −1 the defect's rebonding has left Si99 short of a bond, about 4 Å away and 0.9 Å into the Si₀.₇₅Ge₀.₂₅ from interface 1, strained Si₀.₇₅Ge₀.₂₅(001) under SiO₂. In charge −1 an unpaired electron is centred there. A carrier on such an atom counts as staying at the defect, but the place given and the model of the images don't follow it there. A cell of twice the area moves HSE06's energy of charge +2 by +0.21 eV, so the values aren't converged to better than that.", "HSE06": 2.48, "HISS": 2.58}], "agreement": {"margin": 0.05, "all methods": {"on_each_member's_sign": {"agree": 2, "disagree": 0}, "on_each_pair's_order": {"agree": 1, "disagree": 0}}, "HISS against HSE06": {"on_each_member's_sign": {"agree": 2, "disagree": 0}, "on_each_pair's_order": {"agree": 1, "disagree": 0}, "mean_difference": -0.025, "mean_absolute_difference_as_percent_of_the_mean_size": 6.0, "mean_absolute_difference_in_changes_between_members_as_percent_of_their_mean_size": 31.2}}}, {"quantity": "the formation energy of charge +1, in eV, with atoms exchanged with their elements and the Fermi level at the valence edge that each member names", "methods_and_checks": [{"for": ["0%: a vacancy of Si, 2.1 Å into the Si from interface 1, Si(001) under SiO₂ (at Si95, which was bonded to four Si), from the valence edge of Si"], "about": "Plane-wave PAW DFT, with waves that fade out about a cutoff of 510 eV and end at 561, the one k-point (¼, ¼, ¼) and 0.01 eV of Gaussian smearing. The meta-GGA r²SCAN and the screened hybrid HSE06 each relaxed all the atoms, at a fixed lattice. Each cell is a periodic stack of 200 to 350 atoms or so, and a charge's images are corrected for in a model of layered dielectrics. Each charge has the lowest form that a search found near that site with the charge kept at the defect. Where a level lies outside the stack's gap, one of its charges is only metastable, and may lie several eV over a form that gives its carrier to the bands. A layer's band edges are calculated apart, in the same functional on a k-mesh, and lined up by the potential at its inner atoms. They are the bulk material's, and lack a thin layer's confinement, though a monolayer's are those of the lone sheet. A crystal's have r²SCAN's shift from spin–orbit coupling, which nothing else has, and a glass's lie in the tails of its bands. Against 10 measured levels of dangling bonds at Si and SiC under SiO₂, HSE06 was 0.58 eV off on average (28% of the gap). That failed our check, as it did no better between like cases than predicting no change. On Si its +1/0 levels were on average 0.31 eV too low (28%), and its 0/−1 levels 0.13 eV too high (12%). On SiC those of a C adatom over a second-layer C, which may not be the measured centre, were 2.01 eV too high (62%). Against 46 measured levels of main-group defects in bulk crystals, placed in the middle of such stacks' channels, HSE06 gave a value for 43, and was 0.13 eV off on average (7% of the gap). That missed our marks, but beat predicting no change between like cases. Against 24 measured levels of transition metals placed likewise, HSE06 was 0.18 eV off on average (13% of the gap). That passed our check. Against 9 measured levels in insulators, which are less surely assigned, HSE06 gave a value for 7, and was 0.54 eV off on average (8% of the insulator's calculated gap), mostly too low. That missed our marks, but beat predicting no change between like cases. Against 36 measured valence offsets at insulators, HSE06 was 0.73 eV off on average (36% of their size), mostly too low. That missed our marks, but beat predicting no change between like cases. HSE06's isotropic hyperfine couplings were a median of 22% from 9 measured ones. That missed our marks, but beat predicting no change between like cases. On SiO₂ on Si(001) (model 3): The disorder of so small a cell leaves a built-in field of about 0.5 V/nm in the film, in HSE06, which shifts its levels with depth."}, {"for": ["25%: a vacancy of Ge, 2.1 Å into the Si₀.₇₅Ge₀.₂₅ from interface 1, strained Si₀.₇₅Ge₀.₂₅(001) under SiO₂ (at Ge95, which was bonded to three Si and one Ge), from the valence edge of Si₀.₇₅Ge₀.₂₅"], "about": "Plane-wave PAW DFT, with waves that fade out about a cutoff of 510 eV and end at 561, the one k-point (¼, ¼, ¼) and 0.01 eV of Gaussian smearing. The meta-GGA r²SCAN and the screened hybrid HSE06 each relaxed all the atoms, at a fixed lattice. Each cell is a periodic stack of 200 to 350 atoms or so, and a charge's images are corrected for in a model of layered dielectrics. Each charge has the lowest form that a search found near that site with the charge kept at the defect. Where a level lies outside the stack's gap, one of its charges is only metastable, and may lie several eV over a form that gives its carrier to the bands. A layer's band edges are calculated apart, in the same functional on a k-mesh, and lined up by the potential at its inner atoms. They are the bulk material's, and lack a thin layer's confinement, though a monolayer's are those of the lone sheet. A crystal's have r²SCAN's shift from spin–orbit coupling, which nothing else has, and a glass's lie in the tails of its bands. Against 10 measured levels of dangling bonds at Si and SiC under SiO₂, HSE06 was 0.58 eV off on average (28% of the gap). That failed our check, as it did no better between like cases than predicting no change. On Si its +1/0 levels were on average 0.31 eV too low (28%), and its 0/−1 levels 0.13 eV too high (12%). On SiC those of a C adatom over a second-layer C, which may not be the measured centre, were 2.01 eV too high (62%). Against 46 measured levels of main-group defects in bulk crystals, placed in the middle of such stacks' channels, HSE06 gave a value for 43, and was 0.13 eV off on average (7% of the gap). That missed our marks, but beat predicting no change between like cases. Against 24 measured levels of transition metals placed likewise, HSE06 was 0.18 eV off on average (13% of the gap). That passed our check. Against 9 measured levels in insulators, which are less surely assigned, HSE06 gave a value for 7, and was 0.54 eV off on average (8% of the insulator's calculated gap), mostly too low. That missed our marks, but beat predicting no change between like cases. Against 36 measured valence offsets at insulators, HSE06 was 0.73 eV off on average (36% of their size), mostly too low. That missed our marks, but beat predicting no change between like cases. HSE06's isotropic hyperfine couplings were a median of 22% from 9 measured ones. That missed our marks, but beat predicting no change between like cases. On SiO₂ on strained Si₀.₇₅Ge₀.₂₅(001): The disorder of so small a cell leaves a built-in field of about 0.5 V/nm in the film, in HSE06, which shifts its levels with depth. The alloy's order has two planes of pure Si and two of half Ge in turn, which a trend with depth will follow. The three planes beside interface 2 have no Ge."}], "members": [{"member": "0%: a vacancy of Si, 2.1 Å into the Si from interface 1, Si(001) under SiO₂ (at Si95, which was bonded to four Si), from the valence edge of Si", "note": "In HSE06's charge +2, +1, 0, −1 and −2 a neighbouring Si has moved into the vacant site and left its own, which makes another defect. In HSE06 these atoms have left their sites in the clean stack, by up to 2.6 Å: in charge +2, +1, 0 and −1, O208. The energies and levels of such a charge include that rearrangement. In HSE06's charge +2, +1, 0 and −1 the defect's rebonding has left Si99 short of a bond, about 4 Å away and 0.9 Å into the Si from interface 1, Si(001) under SiO₂. In charge +1 and −1 an unpaired electron is centred there. In HSE06's charge −2 the defect's rebonding has left Si82 short of a bond, about 5 Å away and 3.3 Å into the Si from interface 1, Si(001) under SiO₂. A carrier on such an atom counts as staying at the defect, but the place given and the model of the images don't follow it there. ", "HSE06": 1.57, "HISS": 1.51, "r²SCAN": 1.83}, {"member": "25%: a vacancy of Ge, 2.1 Å into the Si₀.₇₅Ge₀.₂₅ from interface 1, strained Si₀.₇₅Ge₀.₂₅(001) under SiO₂ (at Ge95, which was bonded to three Si and one Ge), from the valence edge of Si₀.₇₅Ge₀.₂₅", "note": "In HSE06's charge +1, 0 and −1 a neighbouring Si has moved into the vacant site and left its own, which makes another defect. So a level between such a charge and another joins two different defects. In HSE06 these atoms have left their sites in the clean stack, by up to 2.2 Å: in charge +2, Si98; in charge +1, Si98 and O208; in charge 0 and −1, O208. The energies and levels of such a charge include that rearrangement. In charge +1 the atoms ended in different forms in HSE06 and r²SCAN, so part of their difference is one of structure. In HSE06's charge +1, 0 and −1 the defect's rebonding has left Si99 short of a bond, about 4 Å away and 0.9 Å into the Si₀.₇₅Ge₀.₂₅ from interface 1, strained Si₀.₇₅Ge₀.₂₅(001) under SiO₂. In charge −1 an unpaired electron is centred there. A carrier on such an atom counts as staying at the defect, but the place given and the model of the images don't follow it there. A cell of twice the area moves HSE06's energy of charge +2 by +0.21 eV, so the values aren't converged to better than that.", "HSE06": 2.14, "HISS": 2.2, "r²SCAN": 2.29}], "agreement": {"margin": 0.05, "all methods": {"on_each_member's_sign": {"agree": 2, "disagree": 0}, "on_each_pair's_order": {"agree": 1, "disagree": 0}}, "HISS against HSE06": {"on_each_member's_sign": {"agree": 2, "disagree": 0}, "on_each_pair's_order": {"agree": 1, "disagree": 0}, "mean_difference": 0.0, "mean_absolute_difference_as_percent_of_the_mean_size": 3.2, "mean_absolute_difference_in_changes_between_members_as_percent_of_their_mean_size": 21.1}, "r²SCAN against HSE06": {"on_each_member's_sign": {"agree": 2, "disagree": 0}, "on_each_pair's_order": {"agree": 1, "disagree": 0}, "mean_difference": 0.205, "mean_absolute_difference_as_percent_of_the_mean_size": 11.1, "mean_absolute_difference_in_changes_between_members_as_percent_of_their_mean_size": 19.3}}}, {"quantity": "the formation energy of charge 0, in eV, with atoms exchanged with their elements", "methods_and_checks": [{"for": ["0%: a vacancy of Si, 2.1 Å into the Si from interface 1, Si(001) under SiO₂ (at Si95, which was bonded to four Si), from the valence edge of Si"], "about": "Plane-wave PAW DFT, with waves that fade out about a cutoff of 510 eV and end at 561, the one k-point (¼, ¼, ¼) and 0.01 eV of Gaussian smearing. The meta-GGA r²SCAN and the screened hybrid HSE06 each relaxed all the atoms, at a fixed lattice. Each cell is a periodic stack of 200 to 350 atoms or so, and a charge's images are corrected for in a model of layered dielectrics. Each charge has the lowest form that a search found near that site with the charge kept at the defect. Where a level lies outside the stack's gap, one of its charges is only metastable, and may lie several eV over a form that gives its carrier to the bands. A layer's band edges are calculated apart, in the same functional on a k-mesh, and lined up by the potential at its inner atoms. They are the bulk material's, and lack a thin layer's confinement, though a monolayer's are those of the lone sheet. A crystal's have r²SCAN's shift from spin–orbit coupling, which nothing else has, and a glass's lie in the tails of its bands. Against 10 measured levels of dangling bonds at Si and SiC under SiO₂, HSE06 was 0.58 eV off on average (28% of the gap). That failed our check, as it did no better between like cases than predicting no change. On Si its +1/0 levels were on average 0.31 eV too low (28%), and its 0/−1 levels 0.13 eV too high (12%). On SiC those of a C adatom over a second-layer C, which may not be the measured centre, were 2.01 eV too high (62%). Against 46 measured levels of main-group defects in bulk crystals, placed in the middle of such stacks' channels, HSE06 gave a value for 43, and was 0.13 eV off on average (7% of the gap). That missed our marks, but beat predicting no change between like cases. Against 24 measured levels of transition metals placed likewise, HSE06 was 0.18 eV off on average (13% of the gap). That passed our check. Against 9 measured levels in insulators, which are less surely assigned, HSE06 gave a value for 7, and was 0.54 eV off on average (8% of the insulator's calculated gap), mostly too low. That missed our marks, but beat predicting no change between like cases. Against 36 measured valence offsets at insulators, HSE06 was 0.73 eV off on average (36% of their size), mostly too low. That missed our marks, but beat predicting no change between like cases. HSE06's isotropic hyperfine couplings were a median of 22% from 9 measured ones. That missed our marks, but beat predicting no change between like cases. On SiO₂ on Si(001) (model 3): The disorder of so small a cell leaves a built-in field of about 0.5 V/nm in the film, in HSE06, which shifts its levels with depth."}, {"for": ["25%: a vacancy of Ge, 2.1 Å into the Si₀.₇₅Ge₀.₂₅ from interface 1, strained Si₀.₇₅Ge₀.₂₅(001) under SiO₂ (at Ge95, which was bonded to three Si and one Ge), from the valence edge of Si₀.₇₅Ge₀.₂₅"], "about": "Plane-wave PAW DFT, with waves that fade out about a cutoff of 510 eV and end at 561, the one k-point (¼, ¼, ¼) and 0.01 eV of Gaussian smearing. The meta-GGA r²SCAN and the screened hybrid HSE06 each relaxed all the atoms, at a fixed lattice. Each cell is a periodic stack of 200 to 350 atoms or so, and a charge's images are corrected for in a model of layered dielectrics. Each charge has the lowest form that a search found near that site with the charge kept at the defect. Where a level lies outside the stack's gap, one of its charges is only metastable, and may lie several eV over a form that gives its carrier to the bands. A layer's band edges are calculated apart, in the same functional on a k-mesh, and lined up by the potential at its inner atoms. They are the bulk material's, and lack a thin layer's confinement, though a monolayer's are those of the lone sheet. A crystal's have r²SCAN's shift from spin–orbit coupling, which nothing else has, and a glass's lie in the tails of its bands. Against 10 measured levels of dangling bonds at Si and SiC under SiO₂, HSE06 was 0.58 eV off on average (28% of the gap). That failed our check, as it did no better between like cases than predicting no change. On Si its +1/0 levels were on average 0.31 eV too low (28%), and its 0/−1 levels 0.13 eV too high (12%). On SiC those of a C adatom over a second-layer C, which may not be the measured centre, were 2.01 eV too high (62%). Against 46 measured levels of main-group defects in bulk crystals, placed in the middle of such stacks' channels, HSE06 gave a value for 43, and was 0.13 eV off on average (7% of the gap). That missed our marks, but beat predicting no change between like cases. Against 24 measured levels of transition metals placed likewise, HSE06 was 0.18 eV off on average (13% of the gap). That passed our check. Against 9 measured levels in insulators, which are less surely assigned, HSE06 gave a value for 7, and was 0.54 eV off on average (8% of the insulator's calculated gap), mostly too low. That missed our marks, but beat predicting no change between like cases. Against 36 measured valence offsets at insulators, HSE06 was 0.73 eV off on average (36% of their size), mostly too low. That missed our marks, but beat predicting no change between like cases. HSE06's isotropic hyperfine couplings were a median of 22% from 9 measured ones. That missed our marks, but beat predicting no change between like cases. On SiO₂ on strained Si₀.₇₅Ge₀.₂₅(001): The disorder of so small a cell leaves a built-in field of about 0.5 V/nm in the film, in HSE06, which shifts its levels with depth. The alloy's order has two planes of pure Si and two of half Ge in turn, which a trend with depth will follow. The three planes beside interface 2 have no Ge."}, {"for": ["50%: a vacancy of Ge, 2.1 Å into the Si₀.₅Ge₀.₅ from interface 1, strained Si₀.₅Ge₀.₅(001) under SiO₂ (at Ge95, which was bonded to two Ge and two Si), from the valence edge of Si₀.₅Ge₀.₅"], "about": "Plane-wave PAW DFT, with waves that fade out about a cutoff of 510 eV and end at 561, the one k-point (¼, ¼, ¼) and 0.01 eV of Gaussian smearing. The meta-GGA r²SCAN and the screened hybrid HSE06 each relaxed all the atoms, at a fixed lattice. Each cell is a periodic stack of 200 to 350 atoms or so, and a charge's images are corrected for in a model of layered dielectrics. Each charge has the lowest form that a search found near that site with the charge kept at the defect. Where a level lies outside the stack's gap, one of its charges is only metastable, and may lie several eV over a form that gives its carrier to the bands. A layer's band edges are calculated apart, in the same functional on a k-mesh, and lined up by the potential at its inner atoms. They are the bulk material's, and lack a thin layer's confinement, though a monolayer's are those of the lone sheet. A crystal's have r²SCAN's shift from spin–orbit coupling, which nothing else has, and a glass's lie in the tails of its bands. Against 10 measured levels of dangling bonds at Si and SiC under SiO₂, HSE06 was 0.58 eV off on average (28% of the gap). That failed our check, as it did no better between like cases than predicting no change. On Si its +1/0 levels were on average 0.31 eV too low (28%), and its 0/−1 levels 0.13 eV too high (12%). On SiC those of a C adatom over a second-layer C, which may not be the measured centre, were 2.01 eV too high (62%). Against 46 measured levels of main-group defects in bulk crystals, placed in the middle of such stacks' channels, HSE06 gave a value for 43, and was 0.13 eV off on average (7% of the gap). That missed our marks, but beat predicting no change between like cases. Against 24 measured levels of transition metals placed likewise, HSE06 was 0.18 eV off on average (13% of the gap). That passed our check. Against 9 measured levels in insulators, which are less surely assigned, HSE06 gave a value for 7, and was 0.54 eV off on average (8% of the insulator's calculated gap), mostly too low. That missed our marks, but beat predicting no change between like cases. Against 36 measured valence offsets at insulators, HSE06 was 0.73 eV off on average (36% of their size), mostly too low. That missed our marks, but beat predicting no change between like cases. HSE06's isotropic hyperfine couplings were a median of 22% from 9 measured ones. That missed our marks, but beat predicting no change between like cases. On SiO₂ on strained Si₀.₅Ge₀.₅(001): The disorder of so small a cell leaves a built-in field of about 0.5 V/nm in the film, in HSE06, which shifts its levels with depth."}], "members": [{"member": "0%: a vacancy of Si, 2.1 Å into the Si from interface 1, Si(001) under SiO₂ (at Si95, which was bonded to four Si), from the valence edge of Si", "note": "In HSE06's charge +2, +1, 0, −1 and −2 a neighbouring Si has moved into the vacant site and left its own, which makes another defect. In HSE06 these atoms have left their sites in the clean stack, by up to 2.6 Å: in charge +2, +1, 0 and −1, O208. The energies and levels of such a charge include that rearrangement. In HSE06's charge +2, +1, 0 and −1 the defect's rebonding has left Si99 short of a bond, about 4 Å away and 0.9 Å into the Si from interface 1, Si(001) under SiO₂. In charge +1 and −1 an unpaired electron is centred there. In HSE06's charge −2 the defect's rebonding has left Si82 short of a bond, about 5 Å away and 3.3 Å into the Si from interface 1, Si(001) under SiO₂. A carrier on such an atom counts as staying at the defect, but the place given and the model of the images don't follow it there. ", "HSE06": 2.04, "HISS": 2.28, "r²SCAN": 2.01}, {"member": "25%: a vacancy of Ge, 2.1 Å into the Si₀.₇₅Ge₀.₂₅ from interface 1, strained Si₀.₇₅Ge₀.₂₅(001) under SiO₂ (at Ge95, which was bonded to three Si and one Ge), from the valence edge of Si₀.₇₅Ge₀.₂₅", "note": "In HSE06's charge +1, 0 and −1 a neighbouring Si has moved into the vacant site and left its own, which makes another defect. So a level between such a charge and another joins two different defects. In HSE06 these atoms have left their sites in the clean stack, by up to 2.2 Å: in charge +2, Si98; in charge +1, Si98 and O208; in charge 0 and −1, O208. The energies and levels of such a charge include that rearrangement. In charge +1 the atoms ended in different forms in HSE06 and r²SCAN, so part of their difference is one of structure. In HSE06's charge +1, 0 and −1 the defect's rebonding has left Si99 short of a bond, about 4 Å away and 0.9 Å into the Si₀.₇₅Ge₀.₂₅ from interface 1, strained Si₀.₇₅Ge₀.₂₅(001) under SiO₂. In charge −1 an unpaired electron is centred there. A carrier on such an atom counts as staying at the defect, but the place given and the model of the images don't follow it there. A cell of twice the area moves HSE06's energy of charge +2 by +0.21 eV, so the values aren't converged to better than that.", "HSE06": 1.94, "HISS": 2.22, "r²SCAN": 1.93}, {"member": "50%: a vacancy of Ge, 2.1 Å into the Si₀.₅Ge₀.₅ from interface 1, strained Si₀.₅Ge₀.₅(001) under SiO₂ (at Ge95, which was bonded to two Ge and two Si), from the valence edge of Si₀.₅Ge₀.₅", "note": "In HSE06's charge 0, −1 and −2 a neighbouring Si has moved into the vacant site and left its own, which makes another defect. In HSE06 these atoms have left their sites in the clean stack, by up to 2.2 Å: in charge 0 and −1, O208. The energies and levels of such a charge include that rearrangement. In HSE06's charge 0 and −1 the defect's rebonding has left Si99 short of a bond, about 4 Å away and 0.9 Å into the Si₀.₅Ge₀.₅ from interface 1, strained Si₀.₅Ge₀.₅(001) under SiO₂. In charge −1 an unpaired electron is centred there. In HSE06's charge −2 the defect's rebonding has left Ge82 short of a bond, about 5 Å away and 3.3 Å into the Si₀.₅Ge₀.₅ from interface 1, strained Si₀.₅Ge₀.₅(001) under SiO₂. A carrier on such an atom counts as staying at the defect, but the place given and the model of the images don't follow it there. ", "HSE06": 1.75, "HISS": 2.03, "r²SCAN": 1.73}], "agreement": {"margin": 0.05, "all methods": {"on_each_member's_sign": {"agree": 3, "disagree": 0}, "on_each_pair's_order": {"agree": 3, "disagree": 0}}, "HISS against HSE06": {"on_each_member's_sign": {"agree": 3, "disagree": 0}, "on_each_pair's_order": {"agree": 3, "disagree": 0}, "mean_difference": 0.267, "mean_absolute_difference_as_percent_of_the_mean_size": 14.0, "mean_absolute_difference_in_changes_between_members_as_percent_of_their_mean_size": 13.8}, "r²SCAN against HSE06": {"on_each_member's_sign": {"agree": 3, "disagree": 0}, "on_each_pair's_order": {"agree": 3, "disagree": 0}, "mean_difference": -0.02, "mean_absolute_difference_as_percent_of_the_mean_size": 1.0, "mean_absolute_difference_in_changes_between_members_as_percent_of_their_mean_size": 6.9}}}, {"quantity": "the formation energy of charge −1, in eV, with atoms exchanged with their elements and the Fermi level at the valence edge that each member names", "methods_and_checks": [{"for": ["0%: a vacancy of Si, 2.1 Å into the Si from interface 1, Si(001) under SiO₂ (at Si95, which was bonded to four Si), from the valence edge of Si"], "about": "Plane-wave PAW DFT, with waves that fade out about a cutoff of 510 eV and end at 561, the one k-point (¼, ¼, ¼) and 0.01 eV of Gaussian smearing. The meta-GGA r²SCAN and the screened hybrid HSE06 each relaxed all the atoms, at a fixed lattice. Each cell is a periodic stack of 200 to 350 atoms or so, and a charge's images are corrected for in a model of layered dielectrics. Each charge has the lowest form that a search found near that site with the charge kept at the defect. Where a level lies outside the stack's gap, one of its charges is only metastable, and may lie several eV over a form that gives its carrier to the bands. A layer's band edges are calculated apart, in the same functional on a k-mesh, and lined up by the potential at its inner atoms. They are the bulk material's, and lack a thin layer's confinement, though a monolayer's are those of the lone sheet. A crystal's have r²SCAN's shift from spin–orbit coupling, which nothing else has, and a glass's lie in the tails of its bands. Against 10 measured levels of dangling bonds at Si and SiC under SiO₂, HSE06 was 0.58 eV off on average (28% of the gap). That failed our check, as it did no better between like cases than predicting no change. On Si its +1/0 levels were on average 0.31 eV too low (28%), and its 0/−1 levels 0.13 eV too high (12%). On SiC those of a C adatom over a second-layer C, which may not be the measured centre, were 2.01 eV too high (62%). Against 46 measured levels of main-group defects in bulk crystals, placed in the middle of such stacks' channels, HSE06 gave a value for 43, and was 0.13 eV off on average (7% of the gap). That missed our marks, but beat predicting no change between like cases. Against 24 measured levels of transition metals placed likewise, HSE06 was 0.18 eV off on average (13% of the gap). That passed our check. Against 9 measured levels in insulators, which are less surely assigned, HSE06 gave a value for 7, and was 0.54 eV off on average (8% of the insulator's calculated gap), mostly too low. That missed our marks, but beat predicting no change between like cases. Against 36 measured valence offsets at insulators, HSE06 was 0.73 eV off on average (36% of their size), mostly too low. That missed our marks, but beat predicting no change between like cases. HSE06's isotropic hyperfine couplings were a median of 22% from 9 measured ones. That missed our marks, but beat predicting no change between like cases. On SiO₂ on Si(001) (model 3): The disorder of so small a cell leaves a built-in field of about 0.5 V/nm in the film, in HSE06, which shifts its levels with depth."}, {"for": ["25%: a vacancy of Ge, 2.1 Å into the Si₀.₇₅Ge₀.₂₅ from interface 1, strained Si₀.₇₅Ge₀.₂₅(001) under SiO₂ (at Ge95, which was bonded to three Si and one Ge), from the valence edge of Si₀.₇₅Ge₀.₂₅"], "about": "Plane-wave PAW DFT, with waves that fade out about a cutoff of 510 eV and end at 561, the one k-point (¼, ¼, ¼) and 0.01 eV of Gaussian smearing. The meta-GGA r²SCAN and the screened hybrid HSE06 each relaxed all the atoms, at a fixed lattice. Each cell is a periodic stack of 200 to 350 atoms or so, and a charge's images are corrected for in a model of layered dielectrics. Each charge has the lowest form that a search found near that site with the charge kept at the defect. Where a level lies outside the stack's gap, one of its charges is only metastable, and may lie several eV over a form that gives its carrier to the bands. A layer's band edges are calculated apart, in the same functional on a k-mesh, and lined up by the potential at its inner atoms. They are the bulk material's, and lack a thin layer's confinement, though a monolayer's are those of the lone sheet. A crystal's have r²SCAN's shift from spin–orbit coupling, which nothing else has, and a glass's lie in the tails of its bands. Against 10 measured levels of dangling bonds at Si and SiC under SiO₂, HSE06 was 0.58 eV off on average (28% of the gap). That failed our check, as it did no better between like cases than predicting no change. On Si its +1/0 levels were on average 0.31 eV too low (28%), and its 0/−1 levels 0.13 eV too high (12%). On SiC those of a C adatom over a second-layer C, which may not be the measured centre, were 2.01 eV too high (62%). Against 46 measured levels of main-group defects in bulk crystals, placed in the middle of such stacks' channels, HSE06 gave a value for 43, and was 0.13 eV off on average (7% of the gap). That missed our marks, but beat predicting no change between like cases. Against 24 measured levels of transition metals placed likewise, HSE06 was 0.18 eV off on average (13% of the gap). That passed our check. Against 9 measured levels in insulators, which are less surely assigned, HSE06 gave a value for 7, and was 0.54 eV off on average (8% of the insulator's calculated gap), mostly too low. That missed our marks, but beat predicting no change between like cases. Against 36 measured valence offsets at insulators, HSE06 was 0.73 eV off on average (36% of their size), mostly too low. That missed our marks, but beat predicting no change between like cases. HSE06's isotropic hyperfine couplings were a median of 22% from 9 measured ones. That missed our marks, but beat predicting no change between like cases. On SiO₂ on strained Si₀.₇₅Ge₀.₂₅(001): The disorder of so small a cell leaves a built-in field of about 0.5 V/nm in the film, in HSE06, which shifts its levels with depth. The alloy's order has two planes of pure Si and two of half Ge in turn, which a trend with depth will follow. The three planes beside interface 2 have no Ge."}, {"for": ["50%: a vacancy of Ge, 2.1 Å into the Si₀.₅Ge₀.₅ from interface 1, strained Si₀.₅Ge₀.₅(001) under SiO₂ (at Ge95, which was bonded to two Ge and two Si), from the valence edge of Si₀.₅Ge₀.₅"], "about": "Plane-wave PAW DFT, with waves that fade out about a cutoff of 510 eV and end at 561, the one k-point (¼, ¼, ¼) and 0.01 eV of Gaussian smearing. The meta-GGA r²SCAN and the screened hybrid HSE06 each relaxed all the atoms, at a fixed lattice. Each cell is a periodic stack of 200 to 350 atoms or so, and a charge's images are corrected for in a model of layered dielectrics. Each charge has the lowest form that a search found near that site with the charge kept at the defect. Where a level lies outside the stack's gap, one of its charges is only metastable, and may lie several eV over a form that gives its carrier to the bands. A layer's band edges are calculated apart, in the same functional on a k-mesh, and lined up by the potential at its inner atoms. They are the bulk material's, and lack a thin layer's confinement, though a monolayer's are those of the lone sheet. A crystal's have r²SCAN's shift from spin–orbit coupling, which nothing else has, and a glass's lie in the tails of its bands. Against 10 measured levels of dangling bonds at Si and SiC under SiO₂, HSE06 was 0.58 eV off on average (28% of the gap). That failed our check, as it did no better between like cases than predicting no change. On Si its +1/0 levels were on average 0.31 eV too low (28%), and its 0/−1 levels 0.13 eV too high (12%). On SiC those of a C adatom over a second-layer C, which may not be the measured centre, were 2.01 eV too high (62%). Against 46 measured levels of main-group defects in bulk crystals, placed in the middle of such stacks' channels, HSE06 gave a value for 43, and was 0.13 eV off on average (7% of the gap). That missed our marks, but beat predicting no change between like cases. Against 24 measured levels of transition metals placed likewise, HSE06 was 0.18 eV off on average (13% of the gap). That passed our check. Against 9 measured levels in insulators, which are less surely assigned, HSE06 gave a value for 7, and was 0.54 eV off on average (8% of the insulator's calculated gap), mostly too low. That missed our marks, but beat predicting no change between like cases. Against 36 measured valence offsets at insulators, HSE06 was 0.73 eV off on average (36% of their size), mostly too low. That missed our marks, but beat predicting no change between like cases. HSE06's isotropic hyperfine couplings were a median of 22% from 9 measured ones. That missed our marks, but beat predicting no change between like cases. On SiO₂ on strained Si₀.₅Ge₀.₅(001): The disorder of so small a cell leaves a built-in field of about 0.5 V/nm in the film, in HSE06, which shifts its levels with depth."}], "members": [{"member": "0%: a vacancy of Si, 2.1 Å into the Si from interface 1, Si(001) under SiO₂ (at Si95, which was bonded to four Si), from the valence edge of Si", "note": "In HSE06's charge +2, +1, 0, −1 and −2 a neighbouring Si has moved into the vacant site and left its own, which makes another defect. In HSE06 these atoms have left their sites in the clean stack, by up to 2.6 Å: in charge +2, +1, 0 and −1, O208. The energies and levels of such a charge include that rearrangement. In HSE06's charge +2, +1, 0 and −1 the defect's rebonding has left Si99 short of a bond, about 4 Å away and 0.9 Å into the Si from interface 1, Si(001) under SiO₂. In charge +1 and −1 an unpaired electron is centred there. In HSE06's charge −2 the defect's rebonding has left Si82 short of a bond, about 5 Å away and 3.3 Å into the Si from interface 1, Si(001) under SiO₂. A carrier on such an atom counts as staying at the defect, but the place given and the model of the images don't follow it there. ", "HSE06": 2.77, "HISS": 3.17, "r²SCAN": 2.45}, {"member": "25%: a vacancy of Ge, 2.1 Å into the Si₀.₇₅Ge₀.₂₅ from interface 1, strained Si₀.₇₅Ge₀.₂₅(001) under SiO₂ (at Ge95, which was bonded to three Si and one Ge), from the valence edge of Si₀.₇₅Ge₀.₂₅", "note": "In HSE06's charge +1, 0 and −1 a neighbouring Si has moved into the vacant site and left its own, which makes another defect. So a level between such a charge and another joins two different defects. In HSE06 these atoms have left their sites in the clean stack, by up to 2.2 Å: in charge +2, Si98; in charge +1, Si98 and O208; in charge 0 and −1, O208. The energies and levels of such a charge include that rearrangement. In charge +1 the atoms ended in different forms in HSE06 and r²SCAN, so part of their difference is one of structure. In HSE06's charge +1, 0 and −1 the defect's rebonding has left Si99 short of a bond, about 4 Å away and 0.9 Å into the Si₀.₇₅Ge₀.₂₅ from interface 1, strained Si₀.₇₅Ge₀.₂₅(001) under SiO₂. In charge −1 an unpaired electron is centred there. A carrier on such an atom counts as staying at the defect, but the place given and the model of the images don't follow it there. A cell of twice the area moves HSE06's energy of charge +2 by +0.21 eV, so the values aren't converged to better than that.", "HSE06": 2.4, "HISS": 2.81, "r²SCAN": 2.11}, {"member": "50%: a vacancy of Ge, 2.1 Å into the Si₀.₅Ge₀.₅ from interface 1, strained Si₀.₅Ge₀.₅(001) under SiO₂ (at Ge95, which was bonded to two Ge and two Si), from the valence edge of Si₀.₅Ge₀.₅", "note": "In HSE06's charge 0, −1 and −2 a neighbouring Si has moved into the vacant site and left its own, which makes another defect. In HSE06 these atoms have left their sites in the clean stack, by up to 2.2 Å: in charge 0 and −1, O208. The energies and levels of such a charge include that rearrangement. In HSE06's charge 0 and −1 the defect's rebonding has left Si99 short of a bond, about 4 Å away and 0.9 Å into the Si₀.₅Ge₀.₅ from interface 1, strained Si₀.₅Ge₀.₅(001) under SiO₂. In charge −1 an unpaired electron is centred there. In HSE06's charge −2 the defect's rebonding has left Ge82 short of a bond, about 5 Å away and 3.3 Å into the Si₀.₅Ge₀.₅ from interface 1, strained Si₀.₅Ge₀.₅(001) under SiO₂. A carrier on such an atom counts as staying at the defect, but the place given and the model of the images don't follow it there. ", "HSE06": 1.98, "HISS": 2.38, "r²SCAN": 1.71}], "agreement": {"margin": 0.05, "all methods": {"on_each_member's_sign": {"agree": 3, "disagree": 0}, "on_each_pair's_order": {"agree": 3, "disagree": 0}}, "HISS against HSE06": {"on_each_member's_sign": {"agree": 3, "disagree": 0}, "on_each_pair's_order": {"agree": 3, "disagree": 0}, "mean_difference": 0.403, "mean_absolute_difference_as_percent_of_the_mean_size": 16.9, "mean_absolute_difference_in_changes_between_members_as_percent_of_their_mean_size": 1.3}, "r²SCAN against HSE06": {"on_each_member's_sign": {"agree": 3, "disagree": 0}, "on_each_pair's_order": {"agree": 3, "disagree": 0}, "mean_difference": -0.293, "mean_absolute_difference_as_percent_of_the_mean_size": 12.3, "mean_absolute_difference_in_changes_between_members_as_percent_of_their_mean_size": 6.3}}}, {"quantity": "the formation energy of charge −2, in eV, with atoms exchanged with their elements and the Fermi level at the valence edge that each member names", "methods_and_checks": [{"for": ["0%: a vacancy of Si, 2.1 Å into the Si from interface 1, Si(001) under SiO₂ (at Si95, which was bonded to four Si), from the valence edge of Si"], "about": "Plane-wave PAW DFT, with waves that fade out about a cutoff of 510 eV and end at 561, the one k-point (¼, ¼, ¼) and 0.01 eV of Gaussian smearing. The meta-GGA r²SCAN and the screened hybrid HSE06 each relaxed all the atoms, at a fixed lattice. Each cell is a periodic stack of 200 to 350 atoms or so, and a charge's images are corrected for in a model of layered dielectrics. Each charge has the lowest form that a search found near that site with the charge kept at the defect. Where a level lies outside the stack's gap, one of its charges is only metastable, and may lie several eV over a form that gives its carrier to the bands. A layer's band edges are calculated apart, in the same functional on a k-mesh, and lined up by the potential at its inner atoms. They are the bulk material's, and lack a thin layer's confinement, though a monolayer's are those of the lone sheet. A crystal's have r²SCAN's shift from spin–orbit coupling, which nothing else has, and a glass's lie in the tails of its bands. Against 10 measured levels of dangling bonds at Si and SiC under SiO₂, HSE06 was 0.58 eV off on average (28% of the gap). That failed our check, as it did no better between like cases than predicting no change. On Si its +1/0 levels were on average 0.31 eV too low (28%), and its 0/−1 levels 0.13 eV too high (12%). On SiC those of a C adatom over a second-layer C, which may not be the measured centre, were 2.01 eV too high (62%). Against 46 measured levels of main-group defects in bulk crystals, placed in the middle of such stacks' channels, HSE06 gave a value for 43, and was 0.13 eV off on average (7% of the gap). That missed our marks, but beat predicting no change between like cases. Against 24 measured levels of transition metals placed likewise, HSE06 was 0.18 eV off on average (13% of the gap). That passed our check. Against 9 measured levels in insulators, which are less surely assigned, HSE06 gave a value for 7, and was 0.54 eV off on average (8% of the insulator's calculated gap), mostly too low. That missed our marks, but beat predicting no change between like cases. Against 36 measured valence offsets at insulators, HSE06 was 0.73 eV off on average (36% of their size), mostly too low. That missed our marks, but beat predicting no change between like cases. HSE06's isotropic hyperfine couplings were a median of 22% from 9 measured ones. That missed our marks, but beat predicting no change between like cases. On SiO₂ on Si(001) (model 3): The disorder of so small a cell leaves a built-in field of about 0.5 V/nm in the film, in HSE06, which shifts its levels with depth."}, {"for": ["25%: a vacancy of Ge, 2.1 Å into the Si₀.₇₅Ge₀.₂₅ from interface 1, strained Si₀.₇₅Ge₀.₂₅(001) under SiO₂ (at Ge95, which was bonded to three Si and one Ge), from the valence edge of Si₀.₇₅Ge₀.₂₅"], "about": "Plane-wave PAW DFT, with waves that fade out about a cutoff of 510 eV and end at 561, the one k-point (¼, ¼, ¼) and 0.01 eV of Gaussian smearing. The meta-GGA r²SCAN and the screened hybrid HSE06 each relaxed all the atoms, at a fixed lattice. Each cell is a periodic stack of 200 to 350 atoms or so, and a charge's images are corrected for in a model of layered dielectrics. Each charge has the lowest form that a search found near that site with the charge kept at the defect. Where a level lies outside the stack's gap, one of its charges is only metastable, and may lie several eV over a form that gives its carrier to the bands. A layer's band edges are calculated apart, in the same functional on a k-mesh, and lined up by the potential at its inner atoms. They are the bulk material's, and lack a thin layer's confinement, though a monolayer's are those of the lone sheet. A crystal's have r²SCAN's shift from spin–orbit coupling, which nothing else has, and a glass's lie in the tails of its bands. Against 10 measured levels of dangling bonds at Si and SiC under SiO₂, HSE06 was 0.58 eV off on average (28% of the gap). That failed our check, as it did no better between like cases than predicting no change. On Si its +1/0 levels were on average 0.31 eV too low (28%), and its 0/−1 levels 0.13 eV too high (12%). On SiC those of a C adatom over a second-layer C, which may not be the measured centre, were 2.01 eV too high (62%). Against 46 measured levels of main-group defects in bulk crystals, placed in the middle of such stacks' channels, HSE06 gave a value for 43, and was 0.13 eV off on average (7% of the gap). That missed our marks, but beat predicting no change between like cases. Against 24 measured levels of transition metals placed likewise, HSE06 was 0.18 eV off on average (13% of the gap). That passed our check. Against 9 measured levels in insulators, which are less surely assigned, HSE06 gave a value for 7, and was 0.54 eV off on average (8% of the insulator's calculated gap), mostly too low. That missed our marks, but beat predicting no change between like cases. Against 36 measured valence offsets at insulators, HSE06 was 0.73 eV off on average (36% of their size), mostly too low. That missed our marks, but beat predicting no change between like cases. HSE06's isotropic hyperfine couplings were a median of 22% from 9 measured ones. That missed our marks, but beat predicting no change between like cases. On SiO₂ on strained Si₀.₇₅Ge₀.₂₅(001): The disorder of so small a cell leaves a built-in field of about 0.5 V/nm in the film, in HSE06, which shifts its levels with depth. The alloy's order has two planes of pure Si and two of half Ge in turn, which a trend with depth will follow. The three planes beside interface 2 have no Ge."}, {"for": ["50%: a vacancy of Ge, 2.1 Å into the Si₀.₅Ge₀.₅ from interface 1, strained Si₀.₅Ge₀.₅(001) under SiO₂ (at Ge95, which was bonded to two Ge and two Si), from the valence edge of Si₀.₅Ge₀.₅"], "about": "Plane-wave PAW DFT, with waves that fade out about a cutoff of 510 eV and end at 561, the one k-point (¼, ¼, ¼) and 0.01 eV of Gaussian smearing. The meta-GGA r²SCAN and the screened hybrid HSE06 each relaxed all the atoms, at a fixed lattice. Each cell is a periodic stack of 200 to 350 atoms or so, and a charge's images are corrected for in a model of layered dielectrics. Each charge has the lowest form that a search found near that site with the charge kept at the defect. Where a level lies outside the stack's gap, one of its charges is only metastable, and may lie several eV over a form that gives its carrier to the bands. A layer's band edges are calculated apart, in the same functional on a k-mesh, and lined up by the potential at its inner atoms. They are the bulk material's, and lack a thin layer's confinement, though a monolayer's are those of the lone sheet. A crystal's have r²SCAN's shift from spin–orbit coupling, which nothing else has, and a glass's lie in the tails of its bands. Against 10 measured levels of dangling bonds at Si and SiC under SiO₂, HSE06 was 0.58 eV off on average (28% of the gap). That failed our check, as it did no better between like cases than predicting no change. On Si its +1/0 levels were on average 0.31 eV too low (28%), and its 0/−1 levels 0.13 eV too high (12%). On SiC those of a C adatom over a second-layer C, which may not be the measured centre, were 2.01 eV too high (62%). Against 46 measured levels of main-group defects in bulk crystals, placed in the middle of such stacks' channels, HSE06 gave a value for 43, and was 0.13 eV off on average (7% of the gap). That missed our marks, but beat predicting no change between like cases. Against 24 measured levels of transition metals placed likewise, HSE06 was 0.18 eV off on average (13% of the gap). That passed our check. Against 9 measured levels in insulators, which are less surely assigned, HSE06 gave a value for 7, and was 0.54 eV off on average (8% of the insulator's calculated gap), mostly too low. That missed our marks, but beat predicting no change between like cases. Against 36 measured valence offsets at insulators, HSE06 was 0.73 eV off on average (36% of their size), mostly too low. That missed our marks, but beat predicting no change between like cases. HSE06's isotropic hyperfine couplings were a median of 22% from 9 measured ones. That missed our marks, but beat predicting no change between like cases. On SiO₂ on strained Si₀.₅Ge₀.₅(001): The disorder of so small a cell leaves a built-in field of about 0.5 V/nm in the film, in HSE06, which shifts its levels with depth."}], "members": [{"member": "0%: a vacancy of Si, 2.1 Å into the Si from interface 1, Si(001) under SiO₂ (at Si95, which was bonded to four Si), from the valence edge of Si", "note": "In HSE06's charge +2, +1, 0, −1 and −2 a neighbouring Si has moved into the vacant site and left its own, which makes another defect. In HSE06 these atoms have left their sites in the clean stack, by up to 2.6 Å: in charge +2, +1, 0 and −1, O208. The energies and levels of such a charge include that rearrangement. In HSE06's charge +2, +1, 0 and −1 the defect's rebonding has left Si99 short of a bond, about 4 Å away and 0.9 Å into the Si from interface 1, Si(001) under SiO₂. In charge +1 and −1 an unpaired electron is centred there. In HSE06's charge −2 the defect's rebonding has left Si82 short of a bond, about 5 Å away and 3.3 Å into the Si from interface 1, Si(001) under SiO₂. A carrier on such an atom counts as staying at the defect, but the place given and the model of the images don't follow it there. ", "HSE06": 4.22, "HISS": 5.14, "r²SCAN": 3.63}, {"member": "25%: a vacancy of Ge, 2.1 Å into the Si₀.₇₅Ge₀.₂₅ from interface 1, strained Si₀.₇₅Ge₀.₂₅(001) under SiO₂ (at Ge95, which was bonded to three Si and one Ge), from the valence edge of Si₀.₇₅Ge₀.₂₅", "note": "In HSE06's charge +1, 0 and −1 a neighbouring Si has moved into the vacant site and left its own, which makes another defect. So a level between such a charge and another joins two different defects. In HSE06 these atoms have left their sites in the clean stack, by up to 2.2 Å: in charge +2, Si98; in charge +1, Si98 and O208; in charge 0 and −1, O208. The energies and levels of such a charge include that rearrangement. In charge +1 the atoms ended in different forms in HSE06 and r²SCAN, so part of their difference is one of structure. In HSE06's charge +1, 0 and −1 the defect's rebonding has left Si99 short of a bond, about 4 Å away and 0.9 Å into the Si₀.₇₅Ge₀.₂₅ from interface 1, strained Si₀.₇₅Ge₀.₂₅(001) under SiO₂. In charge −1 an unpaired electron is centred there. A carrier on such an atom counts as staying at the defect, but the place given and the model of the images don't follow it there. A cell of twice the area moves HSE06's energy of charge +2 by +0.21 eV, so the values aren't converged to better than that.", "HSE06": 3.52, "HISS": 4.41, "r²SCAN": 2.97}, {"member": "50%: a vacancy of Ge, 2.1 Å into the Si₀.₅Ge₀.₅ from interface 1, strained Si₀.₅Ge₀.₅(001) under SiO₂ (at Ge95, which was bonded to two Ge and two Si), from the valence edge of Si₀.₅Ge₀.₅", "note": "In HSE06's charge 0, −1 and −2 a neighbouring Si has moved into the vacant site and left its own, which makes another defect. In HSE06 these atoms have left their sites in the clean stack, by up to 2.2 Å: in charge 0 and −1, O208. The energies and levels of such a charge include that rearrangement. In HSE06's charge 0 and −1 the defect's rebonding has left Si99 short of a bond, about 4 Å away and 0.9 Å into the Si₀.₅Ge₀.₅ from interface 1, strained Si₀.₅Ge₀.₅(001) under SiO₂. In charge −1 an unpaired electron is centred there. In HSE06's charge −2 the defect's rebonding has left Ge82 short of a bond, about 5 Å away and 3.3 Å into the Si₀.₅Ge₀.₅ from interface 1, strained Si₀.₅Ge₀.₅(001) under SiO₂. A carrier on such an atom counts as staying at the defect, but the place given and the model of the images don't follow it there. ", "HSE06": 2.59, "HISS": 3.49, "r²SCAN": 2.1}], "agreement": {"margin": 0.05, "all methods": {"on_each_member's_sign": {"agree": 3, "disagree": 0}, "on_each_pair's_order": {"agree": 3, "disagree": 0}}, "HISS against HSE06": {"on_each_member's_sign": {"agree": 3, "disagree": 0}, "on_each_pair's_order": {"agree": 3, "disagree": 0}, "mean_difference": 0.903, "mean_absolute_difference_as_percent_of_the_mean_size": 26.2, "mean_absolute_difference_in_changes_between_members_as_percent_of_their_mean_size": 1.8}, "r²SCAN against HSE06": {"on_each_member's_sign": {"agree": 3, "disagree": 0}, "on_each_pair's_order": {"agree": 3, "disagree": 0}, "mean_difference": -0.543, "mean_absolute_difference_as_percent_of_the_mean_size": 15.8, "mean_absolute_difference_in_changes_between_members_as_percent_of_their_mean_size": 6.1}}}]}